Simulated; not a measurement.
{"formula": "La3SnO6", "space_group": "R-3", "property": "surface energy and band edges", "of": {"face": "(0 0 0 1)", "termination": "half a plane of Sn, with 3 O at 0.84 Å beneath it as cut"}, "method": {"name": "r²SCAN on a slab, with HSE06 for the band edges that are marked so", "program": "dft", "known_error": "In our tests on ten faces, ionisation energies were on average 0.4 eV off in HSE06 and 0.8 in r²SCAN, and up to 1.1 and 1.7 too low (MgO), and seven faces' affinities 0.3 and 0.4 eV off on average, and up to 0.9 and 1.2; the surface energy is untested."}, "notes": ["The band edges are the crystal's own, and leave out the face's states in the gap.", "The cut leaves half of one plane on each side, and a face that ends in a whole plane can have very different values.", "The cut breaks 6.5 La–O (2.35 Å) and 3.3 Sn–O (2.10 Å) bonds per nm², for the two new faces together.", "The slab is bare and stoichiometric. A learned potential (PET-OMat) chose its cut and starting positions, from which r²SCAN relaxed it, with its middle held. A reconstruction may have been missed.", "The values leave out spin–orbit coupling.", "The remaining notes are on the crystal's structure and ground state.", "The gap in r²SCAN is typically 20 to 30% too narrow, by our tests."], "caution": "Some of these results are doubtful; see the notes after them.", "values": {"surface_energy_J_per_m2": 0.57, "ionisation_energy_eV": 3.98, "electron_affinity_eV": 1.4, "ionisation_energy_hse06_eV": 4.29, "electron_affinity_hse06_eV": 0.98, "gap_at_face_eV": 2.32, "empty_surface_states_below_conduction_bottom_eV": 0.25, "tensile_surface_stress_averaged_over_directions_N_per_m": 1.2, "outer_atoms_move_out_from_slab_middle_A": {"Sn": 0.13}}, "structure": {"cell": {"a": 10.299, "c": 11.44}, "sites": [["La", "18f", 0.0394, 0.2662, 0.203], ["Sn", "3a", 0, 0, 0], ["Sn", "3b", 0, 0, 0.5], ["O", "18f", 0.0274, 0.1756, 0.8899], ["O", "18f", 0.0363, 0.2359, 0.4068]], "relaxed_in": "r²SCAN", "starting_structure": "a calculated one from the Alexandria database", "slab": {"atoms": 200, "thickness_A": 19.1, "surface_cell": {"a": 10.3, "b": 17.84, "gamma": 90.0}}}, "ground_state": {"method": "r²SCAN", "program": "dft", "energy_above_hull_meV_per_atom": 104, "magnetic_order": "none"}, "notes_on_the_results": {"notes": ["The gap at the face isn't converged with thickness: a thinner slab's is at most 2.01 eV.", "Another cut of this face, which the learned potential puts about as low or lower, wasn't calculated to the end or failed a check."]}, "run_times": {"this_property": ["The learned potential PET-OMat, first guess at the structure, which DFT may not use (20 atoms): 13 s on 4 vCPUs (AMD EPYC).", "The learned potential PET-OMat, screening and relaxations of candidate slabs, 3 runs (at most 128 atoms): from 1.9 min (1 face) to 12 min (14 faces) on 16 vCPUs (AMD EPYC), summing to 16 min.", "r²SCAN single point, 4 runs: from 12 s (20 atoms, 28 k-points) to 2.1 min (100 atoms, 4 k-points, cell with vacuum) on 4 vCPUs, summing to 3.2 min.", "r²SCAN single point, 5 runs: from 39 s (80 atoms, 6 k-points, cell with vacuum) to 5.2 min (200 atoms, 4 k-points, cell with vacuum) on 16 vCPUs, summing to 12 min.", "r²SCAN relaxation in a fixed cell, 2 runs (cell with vacuum): 6 s (80 atoms, 6 k-points, 8 steps) and 9 s (120 atoms, 2 k-points, 12 steps) on one H100 GPU.", "r²SCAN relaxation in a fixed cell (200 atoms, 2 k-points, cell with vacuum, 12 steps): 4.5 min on 16 vCPUs (AMD EPYC).", "r²SCAN single point with band energies (200 atoms, 4 k-points, bands at 14 k-points, cell with vacuum): 6.2 min on 16 vCPUs (AMD EPYC).", "r²SCAN single point with band energies (20 atoms, 3×3×3 k-mesh, bands at 1 k-point): 5 s on 4 vCPUs (AMD EPYC 9R45).", "HSE06 single point with band energies (20 atoms, 32 k-points, bands at 2 k-points): 31 s on 16 vCPUs (AMD EPYC).", "r²SCAN single point with band energies (20 atoms, 32 k-points, bands at 1 k-point): 7 s on 4 vCPUs (AMD EPYC).", "r²SCAN single point with band energies, 3 runs (cell with vacuum): from 84 s (60 atoms, 9 k-points, bands at 20 k-points) to 4.8 min (160 atoms, 3 k-points, bands at 11 k-points) on 16 vCPUs (Intel Xeon), summing to 11 min.", "r²SCAN single point (120 atoms, 2 k-points, cell with vacuum): 4 s on one H100 GPU.", "r²SCAN single point, 7 runs (cell with vacuum): from 27 s (40 atoms, 9 k-points) to 1.7 min (160 atoms, 3 k-points) on 16 vCPUs (Intel Xeon), summing to 6.0 min.", "r²SCAN single point, 3 runs: from 19 s (20 atoms, 36 k-points) to 33 s (40 atoms, 4 k-points, cell with vacuum) on 4 vCPUs (Intel Xeon), summing to 78 s.", "HSE06 single point, 3 runs (cell with vacuum): from 64 s (40 atoms, 4 k-points) to 4.3 min (120 atoms, 2 k-points) on 16 vCPUs, summing to 7.4 min.", "r²SCAN relaxation in a fixed cell, 5 runs (cell with vacuum): from 50 s (40 atoms, 9 k-points, 12 steps) to 4.3 min (120 atoms, 6 k-points, 11 steps) on 16 vCPUs (Intel Xeon), summing to 13 min.", "Together these used 21 vCPU-hours and 18 s of an H100.", "These runs were for 5 cuts of its faces together."]}}